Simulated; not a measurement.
{"formula": "MgTiMoO6", "space_group": "P4_2nm", "property": "second-order optical susceptibility", "method": {"name": "r²SCAN perturbation theory to third order, for the electrons at low frequency with the ions held", "program": "The DFT code, with our own scripts for the figures over directions", "known_error": "In our tests on 17 crystals with gaps over 1.5 eV in r²SCAN, a main entry was typically 15% from the one measured with infrared light and at worst 3 times it, in NaNO₂, and small entries were far rougher."}, "notes": ["The response has local fields but no excitons, and keeps r²SCAN's own gap, which is about 1.7 eV on its k-mesh, though a mesh can miss the band edges.", "d is half of χ⁽²⁾, in Voigt's notation with x, y and z along a, b and c. Symmetry, and Kleinman's at low frequency, gives the entries that aren't listed, and all change sign in the inverted crystal.", "A powder's d is Kurtz and Perry's root mean square over orientations, which ignores phase matching. The largest d is a size, without its sign.", "Miller's ratio is the powder's d over the cube of the mean linear susceptibility.", "The remaining notes are on the crystal's structure and ground state.", "The gap in r²SCAN is typically 20 to 30% too narrow, by our tests."], "caution": "Some of these results are doubtful; see the notes after them.", "values": {"powder_d_pm_per_V": 7.23, "largest_d_with_pump_and_harmonic_polarised_alike_pm_per_V": 11.4, "light_polarised_for_that_d": "along c", "d_pm_per_V": {"d33": 11.4, "d31": -7.13}, "refractive_indices_for_light_polarised": {"across c": 2.543, "along c": 2.617}, "miller_ratio_pm_per_V": 0.041}, "structure": {"cell": {"a": 4.651, "c": 8.913}, "sites": [["Mg", "2a", 0, 0, 0], ["Ti", "2a", 0, 0, 0.3303], ["Mo", "2a", 0, 0, 0.6665], ["O", "4c", 0.1876, 0.1876, 0.5017], ["O", "4c", 0.2017, 0.2017, 0.8175], ["O", "4c", 0.2065, 0.2065, 0.1747]], "relaxed_in": "r²SCAN", "starting_structure": "a calculated one from the Alexandria database"}, "ground_state": {"method": "r²SCAN", "program": "dft", "energy_above_hull_meV_per_atom": 78, "magnetic_order": "none"}, "notes_on_the_results": {"notes": ["A vibration at Γ is imaginary, at 179i cm⁻¹, so in r²SCAN the crystal would distort, unless zero-point motion or heat holds it. The values are for the structure as it stands."]}, "run_times": {"this_property": ["r²SCAN DFPT Raman tensors and χ⁽²⁾ with their ground state (18 atoms, 75 k-points, further k-points of its own for the field's response): 38 s on 16 vCPUs (Intel Xeon)."]}}